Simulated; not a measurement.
{"formula": "Y5Ni2Pt", "space_group": "I4/mcm", "property": "magnetic ground state among collinear orders", "method": {"name": "r²SCAN", "program": "dft", "known_error": "On metals with no moment on V to Ni or in an f shell in our tests, it told rightly whether a magnet has a net moment or is an antiferromagnet in 4 of 7, gave moments to 7 of 18 that have no magnetic order, and made weak magnets' moments several times too large. Its competing phases and elements may have used any of our builds. Put on one zero, their energies agreed within 0.13 meV per atom in nine of ten, but about one magnetic run in fifty ended in another state."}, "notes": ["The moments are spins alone, and a site's is that within a sphere whose radius is about 0.4 of its atom's shortest bond.", "A label such as Y2 counts that element's sites, in the structure's order.", "The values with spin–orbit coupling rest on a further run, with no atom moved and the spins started along c. All the others leave it out.", "The polarisation is averaged over about 0.1 eV."], "caution": "Some of these results are doubtful; see the notes after them.", "values": {"magnetic_order": "ferromagnetic", "kind_of_order_is_decided_in_this_method": false, "net_moment_μB_per_formula_unit": 1.06, "magnetisation_T": 0.067, "site_moments_μB": {"Y2": 0.09}, "spin_polarisation_at_fermi_level_percent": 19, "with_spin_orbit": {"net_spin_moment_μB_per_formula_unit": 0.94}, "without_it_on_the_same_k_points": {"net_spin_moment_μB_per_formula_unit": 1.13}, "list_of_orders": [{"order": "parallel spins", "energy_meV_per_magnetic_atom": 0}, {"order": "no moments", "energy_meV_per_magnetic_atom": 5.2}]}, "structure": {"cell": {"a": 7.074, "c": 14.796}, "sites": [["Y", "4c", 0, 0, 0], ["Y", "16l", 0.1745, 0.6745, 0.1447], ["Ni", "8h", 0.3827, 0.8827, 0], ["Pt", "4a", 0, 0, 0.25]], "relaxed_in": "r²SCAN", "starting_structure": "a calculated one from the Alexandria database"}, "ground_state": {"method": "r²SCAN", "program": "dft", "energy_above_hull_meV_per_atom": 34}, "notes_on_the_results": {"notes": ["By their coarse meshes of k-points, the list's energies can be several meV off.", "The magnetic order is undecided, since a rougher run with opposed spins, which are slight within the atomic spheres, ended near or below parallel spins and wasn't followed up. The values are for the lowest of the other states. DFT often gives a metal weak moments that the real one lacks, so this one's may not be real.", "No state is clearly lower than this one, of those found from 11 collinear starts. The list's distances and energies, per magnetic atom, are from rougher runs with fewer k-points, on the structure relaxed from parallel spins. With the two compared states relaxed and with the full k-points, the best other state lies 4.3 meV per magnetic atom higher. One rougher run, whose opposed spins are slight within the atomic spheres, ended 1.1 meV per magnetic atom below parallel spins, and isn't counted among the other states. So parallel spins may lead by less or not at all. The atoms that count as magnetic here are 4/5 of the Y."]}}